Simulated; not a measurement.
{"series": "Permittivity and gap: anatase TiO₂ with 2 M for Ti and 2 Cl for O in 8 formula units, in the lowest arrangement found, stress-free", "what_changes": "M", "about": "These values are gathered from the members' own records, and the series may have further members that aren't given here. A pair of members is compared in the methods that have both. The methods disagree on it if two put it in opposite orders, each by more than any stated margin, and it's otherwise too close to tell if one is within that margin. Signs are counted likewise. A percentage is null where the mean size is within the margin. Agreement between methods doesn't show that they're right.", "quantities": [{"quantity": "1000 over the mean static permittivity", "methods_and_checks": ["DFT in VASP at 0 K, in small ordered cells, from structures that the learned potential PET-MAD proposed. Each functional has its own relaxations. A ferroelectric cell's permittivity is that of one frozen domain. So a dopant or strain that makes it more polar can lower it here, and yet raise it at room temperature, by bringing the Curie point nearer. No such permittivity has a check against measurements. Of the checks against measurements that bear on such cells, r²SCAN+rVV10 passed 1 and missed 3, as the members' records say. It missed the check of changes with doping and alloying. A doped cell is one arrangement in one shape of cell, either of which can decide the sign of a change."], "members": [{"member": "Al", "note": "The anatase cell ends in another form in PBEsol than in r²SCAN+rVV10 and the LDA, so their values are for different structures, in which some distances differ by about 0.9 Å or more, even at one volume. Its own record lists a doubt.", "r²SCAN+rVV10": 56.0, "PBEsol": 62.4, "LDA": 48.9}, {"member": "Ga", "note": "As the cell repeats, its added Ga atoms form endless sheets of sites under 4 Å apart. By formal charges, its ions' shifts give a polarisation in µC/cm² of 7.3 in r²SCAN+rVV10, 7.1 in PBEsol and 5.8 in the LDA. Its own record lists a doubt.", "r²SCAN+rVV10": 40.6, "PBEsol": 38.6, "LDA": 41.8}, {"member": "In", "note": "By formal charges, its ions' shifts give a polarisation in µC/cm² of 27.6 in r²SCAN+rVV10, 28.5 in PBEsol and 27.3 in the LDA. Its own record lists a doubt.", "r²SCAN+rVV10": 60.2, "PBEsol": 60.3, "LDA": 59.7}, {"member": "La", "note": "Its own record lists a doubt.", "r²SCAN+rVV10": 51.8, "PBEsol": 56.3, "LDA": 57.8}, {"member": "Sc", "note": "By formal charges, its ions' shifts give a polarisation in µC/cm² of 3.9 in r²SCAN+rVV10, 3.5 in PBEsol and 0 in the LDA. The anatase cell ends in a different form in each functional, so their values are for different structures, in which some distances differ by about 1.8 Å or more, even at one volume. Its own record lists a doubt.", "r²SCAN+rVV10": 36.4, "PBEsol": 40.6, "LDA": 23.4}, {"member": "Y", "note": "Its own record lists a doubt.", "r²SCAN+rVV10": 31.4, "PBEsol": 28.3, "LDA": 34.2}], "agreement": {"margin": 0.6, "all methods": {"on_each_member's_sign": {"agree": 6, "disagree": 0}, "on_each_pair's_order": {"agree": 11, "disagree": 4}}, "PBEsol against r²SCAN+rVV10": {"on_each_member's_sign": {"agree": 6, "disagree": 0}, "on_each_pair's_order": {"agree": 13, "disagree": 2}, "mean_difference": 1.68, "mean_absolute_difference_as_percent_of_the_mean_size": 7.3, "mean_absolute_difference_in_changes_between_members_as_percent_of_their_mean_size": 33.2}, "LDA against r²SCAN+rVV10": {"on_each_member's_sign": {"agree": 6, "disagree": 0}, "on_each_pair's_order": {"agree": 13, "disagree": 2}, "mean_difference": -1.77, "mean_absolute_difference_as_percent_of_the_mean_size": 11.1, "mean_absolute_difference_in_changes_between_members_as_percent_of_their_mean_size": 59.1}}}, {"quantity": "the permittivity between fields of ±1 MV/cm along the most polarisable axis", "methods_and_checks": ["DFT in VASP at 0 K, in small ordered cells, from structures that the learned potential PET-MAD proposed. Each functional has its own relaxations. Of the checks against measurements that bear on such cells, r²SCAN+rVV10 passed none and missed 1, as the members' records say. A doped cell is one arrangement in one shape of cell, either of which can decide the sign of a change."], "members": [{"member": "Al", "note": "The anatase cell ends in another form in PBEsol than in r²SCAN+rVV10 and the LDA, so their values are for different structures, in which some distances differ by about 0.9 Å or more, even at one volume. Its own record lists a doubt.", "r²SCAN+rVV10": 20.6, "PBEsol": 20.6, "LDA": 26.4}, {"member": "Ga", "note": "As the cell repeats, its added Ga atoms form endless sheets of sites under 4 Å apart. Its own record lists a doubt.", "r²SCAN+rVV10": 30.0, "PBEsol": 31.6, "LDA": 29.0}, {"member": "In", "note": "Its own record lists a doubt.", "r²SCAN+rVV10": 19.9, "PBEsol": 19.5, "LDA": 20.1}, {"member": "La", "note": "Its own record lists a doubt.", "r²SCAN+rVV10": 24.5, "PBEsol": 21.5, "LDA": 20.6}, {"member": "Sc", "note": "The anatase cell ends in a different form in each functional, so their values are for different structures, in which some distances differ by about 1.8 Å or more, even at one volume. Its own record lists a doubt.", "r²SCAN+rVV10": 36.8, "PBEsol": 38.1, "LDA": 74.7}, {"member": "Y", "note": "Its own record lists a doubt.", "r²SCAN+rVV10": 50.3, "PBEsol": 61.9, "LDA": 41.6}], "agreement": {"margin": 1.2, "all methods": {"on_each_member's_sign": {"agree": 6, "disagree": 0}, "on_each_pair's_order": {"agree": 11, "disagree": 2, "too_close_to_tell": 2}}, "PBEsol against r²SCAN+rVV10": {"on_each_member's_sign": {"agree": 6, "disagree": 0}, "on_each_pair's_order": {"agree": 13, "disagree": 0, "too_close_to_tell": 2}, "mean_difference": 1.85, "mean_absolute_difference_as_percent_of_the_mean_size": 9.8, "mean_absolute_difference_in_changes_between_members_as_percent_of_their_mean_size": 39.0}, "LDA against r²SCAN+rVV10": {"on_each_member's_sign": {"agree": 6, "disagree": 0}, "on_each_pair's_order": {"agree": 11, "disagree": 2, "too_close_to_tell": 2}, "mean_difference": 5.05, "mean_absolute_difference_as_percent_of_the_mean_size": 31.6, "mean_absolute_difference_in_changes_between_members_as_percent_of_their_mean_size": 127.8}}}, {"quantity": "the gap, in eV", "methods_and_checks": ["DFT in VASP at 0 K, in small ordered cells, from structures that the learned potential PET-MAD proposed. Each functional has its own relaxations, but for the hybrids and any G₀W₀, which are on the r²SCAN+rVV10 structures. Of the checks against measurements that bear on such cells, HSE06 passed 1 and missed none, as the members' records say. A doped cell is one arrangement in one shape of cell, either of which can decide the sign of a change."], "members": [{"member": "Al", "note": "The anatase cell ends in another form in PBEsol than in r²SCAN+rVV10 and the LDA, so their values are for different structures, in which some distances differ by about 0.9 Å or more, even at one volume. Its own record lists a doubt.", "r²SCAN+rVV10": 2.83, "PBEsol": 2.48, "LDA": 2.3, "HSE06": 3.95, "dielectric-dependent hybrid": 4.29}, {"member": "Ga", "note": "As the cell repeats, its added Ga atoms form endless sheets of sites under 4 Å apart. Its own record lists a doubt.", "r²SCAN+rVV10": 2.57, "PBEsol": 2.18, "LDA": 2.12, "HSE06": 3.72, "dielectric-dependent hybrid": 3.83}, {"member": "In", "note": "Its own record lists a doubt.", "r²SCAN+rVV10": 3.27, "PBEsol": 2.87, "LDA": 2.79, "HSE06": 4.47, "dielectric-dependent hybrid": 4.76}, {"member": "La", "note": "Its own record lists a doubt.", "r²SCAN+rVV10": 3.19, "PBEsol": 2.83, "LDA": 2.78, "HSE06": 4.41, "dielectric-dependent hybrid": 4.64}, {"member": "Sc", "note": "The anatase cell ends in a different form in each functional, so their values are for different structures, in which some distances differ by about 1.8 Å or more, even at one volume. Its own record lists a doubt.", "r²SCAN+rVV10": 2.9, "PBEsol": 2.53, "LDA": 2.34, "HSE06": 4.06, "dielectric-dependent hybrid": 4.31}, {"member": "Y", "note": "Its own record lists a doubt.", "r²SCAN+rVV10": 2.95, "PBEsol": 2.55, "LDA": 2.53, "HSE06": 4.13, "dielectric-dependent hybrid": 4.31}], "agreement": {"margin": 0.02, "all methods": {"on_each_member's_sign": {"agree": 6, "disagree": 0}, "on_each_pair's_order": {"agree": 11, "disagree": 0, "too_close_to_tell": 4}}, "PBEsol against r²SCAN+rVV10": {"on_each_member's_sign": {"agree": 6, "disagree": 0}, "on_each_pair's_order": {"agree": 14, "disagree": 0, "too_close_to_tell": 1}, "mean_difference": -0.378, "mean_absolute_difference_as_percent_of_the_mean_size": 12.8, "mean_absolute_difference_in_changes_between_members_as_percent_of_their_mean_size": 8.4}, "LDA against r²SCAN+rVV10": {"on_each_member's_sign": {"agree": 6, "disagree": 0}, "on_each_pair's_order": {"agree": 14, "disagree": 0, "too_close_to_tell": 1}, "mean_difference": -0.475, "mean_absolute_difference_as_percent_of_the_mean_size": 16.1, "mean_absolute_difference_in_changes_between_members_as_percent_of_their_mean_size": 24.0}, "HSE06 against r²SCAN+rVV10": {"on_each_member's_sign": {"agree": 6, "disagree": 0}, "on_each_pair's_order": {"agree": 15, "disagree": 0}, "mean_difference": 1.17, "mean_absolute_difference_as_percent_of_the_mean_size": 39.7, "mean_absolute_difference_in_changes_between_members_as_percent_of_their_mean_size": 14.5}, "dielectric-dependent hybrid against r²SCAN+rVV10": {"on_each_member's_sign": {"agree": 6, "disagree": 0}, "on_each_pair's_order": {"agree": 12, "disagree": 0, "too_close_to_tell": 3}, "mean_difference": 1.41, "mean_absolute_difference_as_percent_of_the_mean_size": 47.6, "mean_absolute_difference_in_changes_between_members_as_percent_of_their_mean_size": 32.2}}}]}